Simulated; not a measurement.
{"material": "Hf5CuSb3", "space_group": "P6_3/mcm (193)", "method": "Plane-wave PAW DFT in our DFT code, on a perfect, fully ordered crystal, which may really be disordered, or stable only at another pressure or temperature. The main method, r²SCAN, relaxed it at 0 K within its space group, and searched its primitive cell for a lower electronic or magnetic state. Its Fermi surface is in r²SCAN, PBEsol, LAK (the meta-GGA of Lebeda, Aschebrock and Kümmel), HSE06 and r²SCAN with spin–orbit coupling, all from that structure and any moments, with no further search. Spin–orbit coupling is left out unless it's named. The interpolated bands were cut into sheets at a row of energies, for a thermal mean at 295 K, and Chambers's formula was summed over the electrons' semiclassical orbits on them, without magnetic breakdown. Except in any section on phonons, the scattering isn't calculated. Every state is assumed to have either the same mean free path λ or the same relaxation time, whose size then cancels from the weak-field Hall coefficient. In r²SCAN, PBEsol, LAK, HSE06 and r²SCAN with spin–orbit coupling the sheets are the program's coarser ones, since the run with the usual ones failed. The Hall tensors for assumed scattering in r²SCAN, PBEsol, LAK, HSE06 and r²SCAN with spin–orbit coupling, at 295 K, and any bands' parts of them, come instead from further runs, in which our own code summed the weak-field limit of Chambers's formula over the sheets' triangles, with no orbits. Those sheets were cut at the usual accuracy, though in r²SCAN, LAK, HSE06 and r²SCAN with spin–orbit coupling without the program's optional refinement.", "definitions": "The Hall tensor R is that of E = (R B) × J, and is negative for electrons. Its mean is a third of its trace. The Hall density is 1/|eR|, from that mean, and counts the carriers only for a single round pocket. ρλ is the resistivity times an equal path, and its mean is that of the mean conductivity. The Hall mobility is the size of the mean R over the mean resistivity, so in an anisotropic metal it mixes directions. It's left out where the anisotropy is extreme, or puts it above the mobility for every choice of axes. The ballistic conductance is per area of the named plane. x lies along a, y in the plane of a and b, and z at right angles to both.", "tests": "Our tests, as shares of a Hall tensor's largest component (or of 0.5e-10 m³/C, if that is more), for assumed scattering: in the main method, finer meshes and sheets moved about 4,000 metals' tensors at 0 K by a median 0.3%, about one in 100 by over 10%, and the worst by 56%. Our own sum over the triangles stands in for the orbits where the usual sheets failed, where ρλ differs over tenfold between directions, or where the tensors at 0 and 295 K lie very far apart. In PBEsol, VASP with BoltzTraP2 repeated 131 cells of up to 8 atoms within a median 2.5% for equal paths and 5% for equal times, though a tenth were over about 20% off, and the worst 73%. The finer settings moved the mean transverse magnetoresistance at 100 T nm by a median 0.3% of itself and up to 20%, where it's over 0.001%. HSE06's k-mesh is twice as coarse as the others', and neither it nor the phonons' meshes were tested.", "lab_check": "Our Hall coefficients missed their lab check, which was fixed beforehand for equal paths. In 15 nonmagnetic compounds at room temperature, two of them silicides and none an aluminide, the main method's differed from the measured ones by a median 59%, with one sign wrong, and 5 of 14 elements' signs were wrong too. For equal times the compounds' differed by 57%, with no sign wrong. With the phonons' own scattering they differed by 39%, with no sign wrong, in the 14 that gave a value. Most of the measurements are of films or were read off figures, and three doubtful ones were left out. Other studies of three of our worst misses, which we looked for only afterwards, differ from those used by up to tenfold and lie nearer to ours, so these figures may overstate our errors up to twofold.", "series": ["Crystals in P6_3/mcm with 2 Cu, 6 Sb and 4+6 X in the primitive cell: Hall coefficients", "Crystals in P6_3/mcm with 4+6 Hf, 6 Sb and 2 X in the primitive cell: Hall coefficients"], "doubts": ["Some of these results are doubtful; see the notes after them."], "with_the_phonons'_scattering": "Its phonons weren't calculated, so its stability is unchecked too.", "Hall_coefficient_at_295_K_for_assumed_scattering_1e-10_m3_C": {"r²SCAN": {"equal_mean_free_paths": {"field along a": 3.84, "field along c": -22.4, "mean": -4.9}, "equal_relaxation_times": {"field along a": 4.76, "field along c": -20.6, "mean": -3.71}}, "PBEsol": {"equal_mean_free_paths": {"field along a": 3.59, "field along c": -24.8, "mean": -5.86}, "equal_relaxation_times": {"field along a": 4.72, "field along c": -23.1, "mean": -4.56}}, "LAK": {"equal_mean_free_paths": {"field along a": 3.67, "field along c": -20.7, "mean": -4.44}, "equal_relaxation_times": {"field along a": 4.76, "field along c": -20.5, "mean": -3.65}}, "HSE06": {"equal_mean_free_paths": {"field along a": 3.47, "field along c": -20.6, "mean": -4.54}, "equal_relaxation_times": {"field along a": 4.49, "field along c": -19.7, "mean": -3.59}}, "r²SCAN with spin–orbit coupling": {"equal_mean_free_paths": {"field along a": 2.65, "field along c": -23.3, "mean": -6.0}, "equal_relaxation_times": {"field along a": 5.07, "field along c": -17.8, "mean": -2.54}}}, "its_mean_for_equal_paths": {"sign": "All 5 methods with a value have it negative, though they share that assumption.", "range_across_methods_1e-10_m3_C": 1.56, "as_percent_of_their_mean_size": 30.0}, "from_that_mean": {"r²SCAN": {"sign": "as of electrons", "Hall_density_1e22_per_cm3": 1.27, "Hall_density_per_atom": 0.255, "Hall_mobility_for_each_nm_of_path_cm2_V_s": 2.2}, "PBEsol": {"sign": "as of electrons", "Hall_density_1e22_per_cm3": 1.07, "Hall_density_per_atom": 0.214, "Hall_mobility_for_each_nm_of_path_cm2_V_s": 2.61}, "LAK": {"sign": "as of electrons", "Hall_density_1e22_per_cm3": 1.41, "Hall_density_per_atom": 0.282, "Hall_mobility_for_each_nm_of_path_cm2_V_s": 2.01}, "HSE06": {"sign": "as of electrons", "Hall_density_1e22_per_cm3": 1.37, "Hall_density_per_atom": 0.275, "Hall_mobility_for_each_nm_of_path_cm2_V_s": 2.04}, "r²SCAN with spin–orbit coupling": {"sign": "as of electrons", "Hall_density_1e22_per_cm3": 1.04, "Hall_density_per_atom": 0.209, "Hall_mobility_for_each_nm_of_path_cm2_V_s": 2.47}}, "by_band_in_r²SCAN_for_equal_paths": {"about": "The bands near the Fermi level, upwards in energy, but for those with next to no part. Two that a screw axis sticks together on a face of the zone count as one.", "bands": [{"percent_of_the_conductivity": 0.4, "part_of_the_mean_Hall_coefficient_1e-10_m3_C": 0.404}, {"percent_of_the_conductivity": 46.7, "part_of_the_mean_Hall_coefficient_1e-10_m3_C": 3.28}, {"percent_of_the_conductivity": 53.0, "part_of_the_mean_Hall_coefficient_1e-10_m3_C": -8.59}]}, "magnetoresistance": {"about": "The rise of the resistivity in a field, in % and to no finer than 0.001, for equal paths. It depends only on the field times the path. A mean is over fields and currents along x, y and z. These values have no lab check.", "transverse_mean": {"r²SCAN": {"100 T nm": 2.9, "1000 T nm": 56.0}, "PBEsol": {"100 T nm": 2.8, "1000 T nm": 55.0}, "LAK": {"100 T nm": 3.0, "1000 T nm": 57.0}, "HSE06": {"100 T nm": 2.9, "1000 T nm": 56.0}, "r²SCAN with spin–orbit coupling": {"100 T nm": 2.7, "1000 T nm": 55.0}}, "longitudinal_mean": {"r²SCAN": {"100 T nm": 1.5, "1000 T nm": 24.0}, "PBEsol": {"100 T nm": 1.5, "1000 T nm": 25.0}, "LAK": {"100 T nm": 1.5, "1000 T nm": 23.0}, "HSE06": {"100 T nm": 1.5, "1000 T nm": 24.0}, "r²SCAN with spin–orbit coupling": {"100 T nm": 1.1, "1000 T nm": 20.0}}, "in_r²SCAN_at_100_T_nm": {"field along x": {"current along x": 2.0, "current along y": 4.4, "current along z": 1.7}, "field along y": {"current along x": 4.4, "current along y": 2.0, "current along z": 1.7}, "field along z": {"current along x": 2.6, "current along y": 2.6, "current along z": 0.38}}}, "Fermi_surface": {"r²SCAN": {"rho_lambda_1e-16_ohm_m2": {"along a": 35.5, "along c": 12.8, "mean": 22.3}, "mean_speed_1e5_m_s": 4.46, "ballistic_conductance_1e15_S_m2": {"(0001)": 0.472, "(10-10)": 0.24, "(11-20)": 0.246, "(10-11)": 0.408}}, "PBEsol": {"rho_lambda_1e-16_ohm_m2": {"along a": 37.9, "along c": 12.3, "mean": 22.4}, "mean_speed_1e5_m_s": 4.13, "ballistic_conductance_1e15_S_m2": {"(0001)": 0.482, "(10-10)": 0.229, "(11-20)": 0.235, "(10-11)": 0.413}}, "LAK": {"rho_lambda_1e-16_ohm_m2": {"along a": 33.1, "along c": 13.3, "mean": 22.2}, "mean_speed_1e5_m_s": 4.63, "ballistic_conductance_1e15_S_m2": {"(0001)": 0.461, "(10-10)": 0.253, "(11-20)": 0.259, "(10-11)": 0.403}}, "HSE06": {"rho_lambda_1e-16_ohm_m2": {"along a": 34.8, "along c": 13.0, "mean": 22.3}, "mean_speed_1e5_m_s": 5.13, "ballistic_conductance_1e15_S_m2": {"(0001)": 0.468, "(10-10)": 0.244, "(11-20)": 0.249, "(10-11)": 0.407}}, "r²SCAN with spin–orbit coupling": {"rho_lambda_1e-16_ohm_m2": {"along a": 39.8, "along c": 13.6, "mean": 24.3}, "mean_speed_1e5_m_s": 3.91, "ballistic_conductance_1e15_S_m2": {"(0001)": 0.442, "(10-10)": 0.217, "(11-20)": 0.222, "(10-11)": 0.378}}}, "at_0_K": {"Hall_coefficient_1e-10_m3_C": {"r²SCAN": {"equal_mean_free_paths": {"field along a": 4.0, "field along c": -23.1, "mean": -5.02}, "equal_relaxation_times": {"field along a": 5.0, "field along c": -21.3, "mean": -3.76}}}, "largest_change_of_a_component_with_finer_meshes_and_sheets_in_r²SCAN": {"equal_mean_free_paths": {"1e-10_m3_C": 0.046, "percent_of_the_largest_component": 0.2}, "equal_relaxation_times": {"1e-10_m3_C": 0.088, "percent_of_the_largest_component": 0.4}}}, "copper_calculated_likewise": {"Hall_coefficient_at_295_K_1e-10_m3_C": {"with_the_phonons'_scattering": {"r²SCAN": -0.399, "PBEsol": -0.389, "RPBE": -0.477}, "equal_mean_free_paths": {"r²SCAN": -0.357, "PBEsol": -0.358, "LAK": -0.35, "HSE06": -0.375}, "equal_relaxation_times": {"r²SCAN": -0.452, "PBEsol": -0.453, "LAK": -0.444, "HSE06": -0.472}}, "transverse_magnetoresistance_at_100_T_nm_percent": {"r²SCAN": 0.027, "PBEsol": 0.027, "LAK": 0.027, "HSE06": 0.028}}, "structure_in_r²SCAN": {"conventional_cell": {"lengths_A": [8.5304, 8.5304, 5.728], "angles_deg": [90.0, 90.0, 120.0]}, "primitive_vectors_A": [[8.5304, 0.0, 0.0], [-4.2652, 7.3875, 0.0], [0.0, 0.0, 5.728]], "fractional_sites": [["Hf", 0.3333, 0.6667, 0.0], ["Hf", 0.6667, 0.3333, 0.5], ["Hf", 0.6667, 0.3333, 0.0], ["Hf", 0.3333, 0.6667, 0.5], ["Hf", 0.2626, 0.0, 0.25], ["Hf", 0.0, 0.2626, 0.25], ["Hf", 0.7374, 0.7374, 0.25], ["Hf", 0.7374, 0.0, 0.75], ["Hf", 0.0, 0.7374, 0.75], ["Hf", 0.2626, 0.2626, 0.75], ["Cu", 0.0, 0.0, 0.0], ["Cu", 0.0, 0.0, 0.5], ["Sb", 0.6136, 0.0, 0.25], ["Sb", 0.0, 0.6136, 0.25], ["Sb", 0.3864, 0.3864, 0.25], ["Sb", 0.3864, 0.0, 0.75], ["Sb", 0.0, 0.3864, 0.75], ["Sb", 0.6136, 0.6136, 0.75]]}, "notes_on_the_results": {"doubts": ["In HSE06 the program warned of a possible lower state, with a gap or unpaired spins, though true metals can get that warning too. None was searched for.", "In r²SCAN its ρλ differs 2.8-fold between directions, so a polycrystal's Hall coefficient can lie far from this mean."]}, "run_times": ["r²SCAN relaxation of the crystal, with a search for lower electronic states, in our DFT code (18 atoms): 137 s on 32 vCPUs (AMD EPYC).", "r²SCAN Fermi sheets at 295 K, with their orbits in a magnetic field, in our DFT code, in which at least one calculation stopped for want of memory: 59 s on 16 vCPUs (AMD EPYC).", "r²SCAN Fermi sheets at 295 K, with their orbits in a magnetic field, in our DFT code (18 atoms): 120 s on 16 vCPUs (Intel Xeon).", "r²SCAN Fermi sheets at 0 K, with their orbits in a magnetic field, in our DFT code, 2 runs (18 atoms): 57 to 121 s each on 16 vCPUs (AMD EPYC, Intel Xeon).", "PBEsol Fermi sheets at 295 K, with their orbits in a magnetic field, in our DFT code, in which at least one calculation stopped for want of memory: 79 s on 16 vCPUs (AMD EPYC).", "PBEsol Fermi sheets at 295 K, with their orbits in a magnetic field, in our DFT code (18 atoms): 130 s on 16 vCPUs (Intel Xeon).", "LAK Fermi sheets at 295 K, with their orbits in a magnetic field, in our DFT code, in which at least one calculation stopped for want of memory: 89 s on 16 vCPUs (AMD EPYC).", "LAK Fermi sheets at 295 K, with their orbits in a magnetic field, in our DFT code (18 atoms): 153 s on 16 vCPUs (Intel Xeon).", "HSE06 Fermi sheets at 295 K, with their orbits in a magnetic field, in our DFT code, in which at least one calculation stopped for want of memory: 217 s on 16 vCPUs (AMD EPYC).", "HSE06 Fermi sheets at 295 K, with their orbits in a magnetic field, in our DFT code (18 atoms): 209 s on 16 vCPUs (AMD EPYC).", "r²SCAN with spin–orbit coupling Fermi sheets at 295 K, with their orbits in a magnetic field, in our DFT code, in which at least one calculation stopped for want of memory: 375 s on 16 vCPUs (AMD EPYC).", "r²SCAN with spin–orbit coupling Fermi sheets at 295 K, with their orbits in a magnetic field, in our DFT code (18 atoms): 161 s on 16 vCPUs (AMD EPYC).", "r²SCAN Fermi sheets at 295 K, for the sum over their triangles, in our DFT code (18 atoms): 61 s on 16 vCPUs (AMD EPYC).", "PBEsol Fermi sheets at 295 K, for the sum over their triangles, in our DFT code (18 atoms): 729 s on 16 vCPUs (Intel Xeon).", "LAK Fermi sheets at 295 K, for the sum over their triangles, in our DFT code (18 atoms): 80 s on 16 vCPUs (AMD EPYC).", "HSE06 Fermi sheets at 295 K, for the sum over their triangles, in our DFT code (18 atoms): 201 s on 16 vCPUs (AMD EPYC).", "r²SCAN with spin–orbit coupling Fermi sheets at 295 K, for the sum over their triangles, in our DFT code (18 atoms): 215 s on 16 vCPUs (Intel Xeon)."]}